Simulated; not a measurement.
{"material": "amorphous La₅₁Al₃₄Zr₁₅ oxide", "nominal_atomic_percent": {"Al": 13.2, "La": 19.81, "O": 61.17, "Zr": 5.83}, "how_its_cells_were_made": "The learned potential PET-MAD-S 1.6 cooled 6 melts of about 101 atoms (starting temperature 3500 to 4100 K) at 76 to 89 K/ps, with its pressure corrected to DFT's, to 45% of their starting temperature, and then to 300 K in a few ps. VASP, in r²SCAN+rVV10 without spin, then relaxed each glass's atoms and volume at 0 K. Springs kept the hot anions from pairing. So fast a quench leaves more disorder than a real glass has, and the composition may really crystallise or unmix.", "cell": "Number 6 of 6. One cell's values scatter about the glass's.", "atoms_in_the_cell": {"Al": 13, "La": 21, "O": 63, "Zr": 6}, "structure": {"method": "A learned potential's quench, last relaxed in r²SCAN+rVV10 by our DFT code.", "cubic_cell_side_angstrom": 11.442, "positions_angstrom": {"Al": [[5.84, 0.57, 7.68], [7.1, 0.68, 4.9], [9.31, 7.29, 9.21], [4.34, 6.49, 2.94], [8.31, 4.06, 2.28], [1.23, 9.81, 2.59], [1.44, 6.59, 3.74], [3.6, 6.04, 5.99], [6.07, 8.58, 1.65], [8.58, 3.72, 5.08], [11.02, 2.75, 1.27], [4.38, 1.31, 10.27], [0.79, 1.63, 10.38]], "La": [[4.77, 10.21, 4.27], [0.51, 6.96, 0.56], [9.62, 4.33, 10.33], [9.31, 9.19, 3.46], [2.38, 0.01, 7.78], [6.93, 6.88, 4.96], [7.16, 0.87, 1.24], [3.06, 0.84, 1.7], [6.71, 9.88, 9.97], [9.33, 10.07, 7.1], [5.94, 4.27, 0.24], [6.56, 4.64, 8.09], [10.24, 5.87, 6.3], [10.23, 1.07, 3.73], [1.3, 9.02, 5.39], [2.5, 4.1, 8.49], [10.17, 10.62, 11.24], [5.38, 3.16, 4.17], [2.36, 4.05, 1.31], [4.13, 7.04, 10.55], [1.48, 3.35, 4.82]], "O": [[7.87, 4.91, 6.16], [6.59, 2.3, 7.67], [2.72, 7.21, 7.08], [10.14, 7.68, 1.86], [3.42, 1.88, 8.86], [10.74, 1.7, 11.32], [5.49, 5.42, 3.73], [7.53, 3.19, 10.31], [0.57, 2.79, 9.09], [9.91, 0.79, 8.02], [4.76, 2.2, 0.36], [8.32, 0.32, 10.59], [5.98, 10.22, 1.07], [8.75, 8.9, 8.93], [2.8, 9.04, 9.05], [0.98, 11.43, 9.78], [4.73, 10.63, 8.03], [7.48, 8.02, 2.64], [0.39, 8.69, 10.31], [5.49, 8.08, 8.99], [11.43, 10.32, 3.79], [5.63, 0.61, 5.88], [9.87, 6.72, 10.81], [5.83, 8.86, 5.82], [7.45, 11.21, 7.9], [3.59, 11.29, 10.97], [8.65, 4.88, 3.76], [9.25, 3.3, 8.25], [6.25, 7.35, 0.37], [8.2, 5.12, 0.88], [7.68, 2.31, 4.71], [10.75, 6.98, 8.22], [3.33, 4.3, 6.1], [9.43, 2.73, 2.04], [9.08, 7.98, 5.53], [10.21, 3.1, 5.4], [3.24, 9.86, 6.07], [3.36, 2.76, 3.18], [5.21, 6.35, 6.61], [1.22, 5.06, 3.03], [0.03, 4.33, 0.57], [6.14, 0.55, 3.38], [2.68, 10.54, 3.25], [2.65, 8.29, 0.39], [0.99, 1.45, 6.27], [1.01, 10.58, 1.05], [4.61, 4.84, 9.71], [6.74, 3.22, 2.19], [2.02, 2.17, 0.04], [1.28, 8.06, 2.8], [4.87, 8.15, 2.87], [3.93, 5.74, 1.39], [9.21, 11.25, 2.05], [8.53, 11.1, 4.97], [1.82, 6.2, 9.79], [0.49, 6.82, 5.16], [5.93, 0.82, 9.63], [3.14, 6.61, 4.33], [0.48, 9.45, 7.39], [0.63, 2.17, 2.59], [8.42, 9.07, 0.1], [0.58, 4.28, 6.92], [8.25, 5.93, 8.94]], "Zr": [[1.16, 7.8, 8.61], [8.06, 1.58, 8.95], [4.53, 8.66, 7.35], [8.45, 7.25, 0.84], [10.92, 2.45, 7.37], [2.12, 9.9, 10.82]]}}, "density": {"method": "The volume that VASP's r²SCAN+rVV10 gave after the learned potential's quench.", "known_error": "It was 4% from the measured density (root mean square) in 45 oxide glasses and dense films.", "g_per_cm3": 5.35}, "thermal_conductivity": {"method": "Calculated by the harmonic theory of Allen and Feldman, in r²SCAN+rVV10 without spin, by our plane-wave PAW DFT code. That relaxed the cell's atoms again at its volume, to 0.003 eV/Å, and found its force constants by perturbation theory, at 500 eV and Γ. They were interpolated to 4×4×4 wavevectors, with the long-ranged forces of the Born charges. A mode's diffusivity sums its couplings to the others by the heat flux, and we gave that sum's delta function a Gaussian's standard deviation of 0.98 meV, which is four spacings of the lower half of the modes. The modes have Bose–Einstein statistics, and the structure is frozen at every temperature. Anharmonicity, the long free paths of sound waves, any electrons' heat and a film's interfaces are left out.", "known_error": "It usually reads low, and it failed its check on films. For about 55 bulk oxide glasses at room temperature, it gave a median 0.8 of the measured value, and 0.65 to 1.1 for eight in ten. About a quarter of those were measured as diffusivities, which we multiplied by our own heat capacities. For 19 oxide and nitride films the median was 0.8 too, but that range was 0.5 to 1.6, and it predicted the changes between one laboratory's films no better than assuming none. In–Zn and In–Ga–Zn oxides read 0.45 to 0.75, and no oxide of Hf or Zr could be checked. Other temperatures are nearly unchecked, and the cold values can be much lower still, as Si₃N₄'s was at 100 K.", "at_300_k_w_per_m_k": 0.782, "along_x_y_and_z_at_300_k_w_per_m_k": [0.788, 0.768, 0.791], "by_temperature_w_per_m_k": {"100 K": 0.406, "150 K": 0.554, "200 K": 0.659, "250 K": 0.732, "300 K": 0.782, "400 K": 0.844, "500 K": 0.878, "600 K": 0.898}}, "dielectric_response": {"method": "Perturbation theory in r²SCAN+rVV10 by our DFT code, on a shifted 2×2×2 mesh, with the ions' part from the harmonic modes at Γ. One soft mode can dominate that part in a cell.", "known_error": "These weren't themselves checked against measurements. In 356 oxide cells both constants were a median 2% above those of a method in VASP, whose static constant erred by about 25% against measured oxides. That one was 1.6 to 1.8 times too high for five of nine films with much La or Zr, and only 0.4 to 0.6 of the four highest measured constants, those of Nb₂O₅, SrTa₂O₆, LaLuO₃ and a bismuth borate.", "electronic_dielectric_constant": 3.89, "static_dielectric_constant": 21.6, "mean_born_charges_e": {"Al": 2.73, "La": 4.09, "O": -2.38, "Zr": 4.75}}, "run_times": ["r²SCAN+rVV10 relaxation, perturbation theory with a field and Allen–Feldman sums in our DFT code (103 atoms): 619 s on 16 vCPUs (AMD EPYC)."]}